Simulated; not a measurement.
{"formula": "BaLa3Ru", "space_group": "Amm2", "property": "magnetic ground state among collinear orders", "method": {"name": "r²SCAN", "program": "dft", "known_error": "On metals with no moment on V to Ni or in an f shell in our tests, it told rightly whether a magnet has a net moment or is an antiferromagnet in 4 of 7, gave moments to 7 of 18 that have no magnetic order, and made weak magnets' moments several times too large. Its competing phases and elements may have used any of our builds. Put on one zero, their energies agreed within 0.13 meV per atom in nine of ten, but about one magnetic run in fifty ended in another state."}, "notes": ["The moments are spins alone, and a site's is that within a sphere whose radius is about 0.4 of its atom's shortest bond.", "A label such as Ba1 counts that element's sites, in the structure's order.", "The polarisation is averaged over about 0.1 eV.", "r²SCAN can give a metal moments that are too large, or that the real one lacks, and can choose the wrong order."], "caution": "Some of these results are doubtful; see the notes after them.", "values": {"magnetic_order": "ferromagnetic", "kind_of_order_is_decided_in_this_method": false, "net_moment_μB_per_formula_unit": 0.49, "magnetisation_T": 0.029, "site_moments_μB": {"Ba1": 0.04, "La1": 0.12, "La4": 0.03}, "spin_polarisation_at_fermi_level_percent": 0, "list_of_orders": [{"order": "parallel spins", "energy_meV_per_magnetic_atom": 0}, {"order": "no moments", "energy_meV_per_magnetic_atom": 61}]}, "structure": {"cell": {"a": 4.253, "b": 8.381, "c": 21.943}, "sites": [["Ba", "2a", 0, 0, 0], ["Ba", "2a", 0, 0, 0.2287], ["La", "2a", 0, 0, 0.4719], ["La", "2a", 0, 0, 0.7348], ["La", "4e", 0.5, 0.2159, 0.6048], ["La", "4e", 0.5, 0.2273, 0.8599], ["Ru", "2a", 0, 0, 0.6056], ["Ru", "2a", 0, 0, 0.8494]], "relaxed_in": "r²SCAN", "starting_structure": "a calculated one from the Alexandria database"}, "ground_state": {"method": "r²SCAN", "program": "dft", "energy_above_hull_meV_per_atom": 66}, "notes_on_the_results": {"notes": ["By their coarse meshes of k-points, the list's energies can be several meV off.", "The magnetic order is undecided, since a rougher run with opposed spins, which are slight within the atomic spheres, ended near or below parallel spins and wasn't followed up. The values are for the lowest of the other states.", "No state is clearly lower than this one, of those found from six collinear starts. The list's distances and energies, per magnetic atom, are from rougher runs with fewer k-points, on the structure relaxed from parallel spins. With the two compared states relaxed and with the full k-points, the best other state lies 43 meV per magnetic atom higher. Most of the moment lies outside the spheres of the atoms that count as magnetic, so these energies aren't couplings between those atoms' spins. One rougher run, whose opposed spins are slight within the atomic spheres, ended 0.7 meV per magnetic atom above parallel spins, and isn't counted among the other states. So parallel spins may lead by less or not at all. The atoms that count as magnetic here are 1/6 of the La."]}}